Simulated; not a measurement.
{"series": "Co on Zn's site in different crystals, at a charge of +1, as a scatterer of heat", "what_changes": "the host, in order of its own conductivity", "about": "These values are gathered from the members' own records, and the series may have further members that aren't given here. A pair of members is compared in the methods that have both. The methods disagree on it if two put it in opposite orders, each by more than any stated margin, and it's otherwise too close to tell if one is within that margin. Signs are counted likewise. A percentage is null where the mean size is within the margin. Agreement between methods doesn't show that they're right.", "quantities": [{"quantity": "the thermal resistivity that 1e20 defects per cm³ add at 300 K, in m K/kW", "methods_and_checks": ["Each value is from VASP's force constants in that method, our T-matrix for one defect, and phono3py's Boltzmann equation, with our own sum over the three lowest branches. HSE06 and PBEsol take part of their force constants from r²SCAN, so the three aren't independent. Scattering by free carriers is left out, and for dopants that give them the measured added resistivity is typically four times r²SCAN's. For other impurities r²SCAN's is typically off by a factor of 1.6, either way. Both missed our pass mark of 1.5. Defects nearly always lower the conductivity, so the tally of signs says little here."], "members": [{"member": "ordered InGaZnO4", "r²SCAN": 2.84, "HSE06": 3.71}, {"member": "ZnO", "r²SCAN": 2.32, "HSE06": 2.07}], "agreement": {"HSE06 against r²SCAN": {"on_each_member's_sign": {"agree": 2, "disagree": 0}, "on_each_pair's_order": {"agree": 1, "disagree": 0}, "mean_difference": 0.31, "mean_absolute_difference_as_percent_of_the_mean_size": 21.7, "mean_absolute_difference_in_changes_between_members_as_percent_of_their_mean_size": 215.4}}}, {"quantity": "the fall in the conductivity, as a mean over directions, at 300 K with 1e20 defects per cm³, in per cent", "methods_and_checks": ["Each value is from VASP's force constants in that method, our T-matrix for one defect, and phono3py's Boltzmann equation, with our own sum over the three lowest branches. HSE06 and PBEsol take part of their force constants from r²SCAN, so the three aren't independent. Scattering by free carriers is left out, and for dopants that give them the measured added resistivity is typically four times r²SCAN's. For other impurities r²SCAN's is typically off by a factor of 1.6, either way. Both missed our pass mark of 1.5. Defects nearly always lower the conductivity, so the tally of signs says little here."], "members": [{"member": "ordered InGaZnO4", "r²SCAN": 6.5, "HSE06": 8.6}, {"member": "ZnO", "r²SCAN": 9.6, "HSE06": 9.6}], "agreement": {"margin": 1.0, "HSE06 against r²SCAN": {"on_each_member's_sign": {"agree": 2, "disagree": 0}, "on_each_pair's_order": {"agree": 0, "disagree": 0, "too_close_to_tell": 1}, "mean_difference": 1.05, "mean_absolute_difference_as_percent_of_the_mean_size": 13.0, "mean_absolute_difference_in_changes_between_members_as_percent_of_their_mean_size": 67.7}}}, {"quantity": "the guest's mean stiffness against being moved alone, as a change in per cent from that of the atom that it replaces", "methods_and_checks": ["Each value is from VASP's force constants in that method, our T-matrix for one defect, and phono3py's Boltzmann equation, with our own sum over the three lowest branches. HSE06 and PBEsol take part of their force constants from r²SCAN, so the three aren't independent. Scattering by free carriers is left out, and for dopants that give them the measured added resistivity is typically four times r²SCAN's. For other impurities r²SCAN's is typically off by a factor of 1.6, either way. Both missed our pass mark of 1.5."], "members": [{"member": "ordered InGaZnO4", "r²SCAN": 47.0, "HSE06": 50.0}, {"member": "ZnO", "r²SCAN": 42.0, "HSE06": 50.0}], "agreement": {"margin": 2.0, "HSE06 against r²SCAN": {"on_each_member's_sign": {"agree": 2, "disagree": 0}, "on_each_pair's_order": {"agree": 0, "disagree": 0, "too_close_to_tell": 1}, "mean_difference": 5.5, "mean_absolute_difference_as_percent_of_the_mean_size": 12.4, "mean_absolute_difference_in_changes_between_members_as_percent_of_their_mean_size": 100.0}}}]}